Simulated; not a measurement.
{"formula": "C6H5ClN4", "space_group": "P2_1/c", "property": "electric field gradients and quadrupole couplings", "method": {"name": "r²SCAN+rVV10", "program": "dft", "known_error": "In our tests on 74 crystals, 83 quadrupole couplings of various elements lay typically 10% from the measured ones, and within 25% four times in five, though small ones can be far off."}, "notes": ["The gradients are for atoms at rest. Vzz is the tensor's principal value of largest size. A coupling is the size of eQVzz/h, for the isotope's tabulated quadrupole moment Q (Stone, IAEA, INDC(NDS)-0833, 2021). A site's number counts its element's sites in the structure's order.", "Our tests had no ²H, and no ¹⁴N in a molecule. Where water or a CH₃, NH₃ or NH₄ group turns, a measured coupling is an average, and can be far smaller.", "The remaining notes are on the crystal's structure and ground state.", "In a crystal of molecules, the gap in r²SCAN+rVV10 was typically 35 to 45% narrower than by G₀W₀ in our tests."], "caution": "Some of these results are doubtful; see the notes after them.", "structure": {"cell": {"a": 8.278, "b": 11.975, "c": 6.683, "beta": 90.68}, "sites": [["C", "4e", 0.0438, 0.1543, 0.2909], ["C", "4e", 0.0436, 0.557, 0.2618], ["C", "4e", 0.1669, 0.7358, 0.8011], ["C", "4e", 0.1987, 0.5669, 0.3334], ["C", "4e", 0.2101, 0.1448, 0.3773], ["C", "4e", 0.3957, 0.6858, 0.9057], ["H", "4e", 0.0102, 0.525, 0.754], ["H", "4e", 0.2069, 0.1714, 0.5339], ["H", "4e", 0.2539, 0.0592, 0.3692], ["H", "4e", 0.2927, 0.2004, 0.2991], ["H", "4e", 0.4962, 0.6334, 0.9498], ["N", "4e", 0.0171, 0.7435, 0.7292], ["N", "4e", 0.2542, 0.6444, 0.8382], ["N", "4e", 0.2607, 0.6711, 0.3502], ["N", "4e", 0.4086, 0.7035, 0.417], ["Cl", "4e", 0.3191, 0.0414, 0.9014]], "relaxed_in": "r²SCAN+rVV10", "starting_structure": "a measured one from the Crystallography Open Database"}, "values": {"sites": {"C1": {"Vzz_1e21_V_per_m2": 3.55, "asymmetry": 0.45}, "C2": {"Vzz_1e21_V_per_m2": 1.88, "asymmetry": 0.63}, "C3": {"Vzz_1e21_V_per_m2": -2.26, "asymmetry": 0.31}, "C4": {"Vzz_1e21_V_per_m2": -2.54, "asymmetry": 0.65}, "C5": {"Vzz_1e21_V_per_m2": 1.02, "asymmetry": 0.65}, "C6": {"Vzz_1e21_V_per_m2": -2.26, "asymmetry": 0.97}, "H1": {"Vzz_1e21_V_per_m2": 2.78, "asymmetry": 0.07, "isotope": "2H", "quadrupole_coupling_size_MHz": 0.192, "highest_NQR_line_MHz": 0.147}, "H2": {"Vzz_1e21_V_per_m2": 2.74, "asymmetry": 0.03, "isotope": "2H", "quadrupole_coupling_size_MHz": 0.189, "highest_NQR_line_MHz": 0.143}, "H3": {"Vzz_1e21_V_per_m2": 2.69, "asymmetry": 0.05, "isotope": "2H", "quadrupole_coupling_size_MHz": 0.186, "highest_NQR_line_MHz": 0.142}, "H4": {"Vzz_1e21_V_per_m2": 2.79, "asymmetry": 0.05, "isotope": "2H", "quadrupole_coupling_size_MHz": 0.193, "highest_NQR_line_MHz": 0.147}, "H5": {"Vzz_1e21_V_per_m2": 2.9, "asymmetry": 0.08, "isotope": "2H", "quadrupole_coupling_size_MHz": 0.201, "highest_NQR_line_MHz": 0.154}, "N1": {"Vzz_1e21_V_per_m2": -8.43, "asymmetry": 0.06, "isotope": "14N", "quadrupole_coupling_size_MHz": 4.17, "highest_NQR_line_MHz": 3.18}, "N2": {"Vzz_1e21_V_per_m2": -7.0, "asymmetry": 0.3, "isotope": "14N", "quadrupole_coupling_size_MHz": 3.46, "highest_NQR_line_MHz": 2.86}, "N3": {"Vzz_1e21_V_per_m2": -5.02, "asymmetry": 0.65, "isotope": "14N", "quadrupole_coupling_size_MHz": 2.48, "highest_NQR_line_MHz": 2.26}, "N4": {"Vzz_1e21_V_per_m2": 9.24, "asymmetry": 0.8, "isotope": "14N", "quadrupole_coupling_size_MHz": 4.57, "highest_NQR_line_MHz": 4.34}, "Cl": {"Vzz_1e21_V_per_m2": 37.4, "asymmetry": 0.25, "Vzz_axis": "towards a neighbouring C", "isotope": "35Cl", "quadrupole_coupling_size_MHz": 73.9, "highest_NQR_line_MHz": 37.3}}}, "ground_state": {"method": "r²SCAN+rVV10", "program": "dft", "energy_above_hull_meV_per_atom": 314, "magnetic_order": "none"}, "notes_on_the_results": {"notes": ["By Löwdin's projections, Cl's p orbital along the axis of Vzz holds 1.22 electrons, and the two across it 1.91 each on average. These counts move charge from anions to cations, so they compare only between sites with like neighbours, and to about 0.03 electron. In our tests such counts followed large changes of a gradient, but not always those of about 10%.", "Where the asymmetry is near 1, Vzz's sign and axis say little."]}, "run_times": {"this_property": ["r²SCAN+rVV10 single point with electric field gradients (64 atoms, 72 k-points): 43 s on 16 vCPUs (Intel Xeon).", "r²SCAN+rVV10 single point (64 atoms, 72 k-points): 56 s on 16 vCPUs (Intel Xeon).", "Together these used 26 vCPU-minutes."]}}